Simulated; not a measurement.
{"formula": "Ti4NbCo5", "space_group": "P4/mmm", "property": "plasma frequency and Fermi velocity", "method": {"name": "r²SCAN", "program": "The DFT code and BoltzTraP2 26.3.1", "known_error": "In our tests on 28 metals, its plasma frequencies missed the measured ones by 13% in the median and were mostly too high, most of all in the magnets Fe and FeSn, at 1.7 and 2.6 times the measured."}, "notes": ["BoltzTraP2 interpolated the bands from 2480 irreducible k-points. The sums over the Fermi surface are at 300 K, without spin–orbit coupling. The plasma frequency is Drude's, unscreened. All electrons are taken to have one mean free path λ, which isn't calculated. Correlations that make electrons heavier are left out.", "These are the figures of the magnetic order that is given, and can change much with that order.", "The remaining notes are on the crystal's structure and ground state.", "r²SCAN puts the magnetic metals Cr, Fe and Co too low in energy beside many of their compounds, so one that has been made can seem unstable, most of all where that element is among its competing phases.", "r²SCAN can give a metal moments that are too large, or that the real one lacks, and can choose the wrong order."], "values": {"plasma_frequency_eV": 3.8, "rms_fermi_velocity_1e5_m_per_s": 3.46, "resistivity_times_mean_free_path_1e-16_ohm_m2": 13.9, "lowest_plasma_frequency_eV": 2.84, "highest_plasma_frequency_eV": 4.19, "resistivity_times_mean_free_path_along_best_axis_1e-16_ohm_m2": 11.6, "resistivity_times_mean_free_path_along_worst_axis_1e-16_ohm_m2": 22.8, "spin_polarisation_of_current_percent": 35}, "structure": {"cell": {"a": 3.005, "c": 15.066}, "sites": [["Ti", "2g", 0, 0, 0.203], ["Ti", "2g", 0, 0, 0.401], ["Nb", "1a", 0, 0, 0], ["Co", "1d", 0.5, 0.5, 0.5], ["Co", "2h", 0.5, 0.5, 0.1074], ["Co", "2h", 0.5, 0.5, 0.3026]], "relaxed_in": "r²SCAN", "starting_structure": "a calculated one from the Alexandria database"}, "ground_state": {"method": "r²SCAN", "program": "dft", "energy_above_hull_meV_per_atom": 3, "magnetic_order": "ferromagnetic"}, "notes_on_the_results": {"notes": ["The plasma frequency is 4.19 eV in the ab plane and 2.84 along c, with a root mean square of 3.80.", "The resistivity times λ is 11.6 × 10⁻¹⁶ Ω m² in the ab plane and 22.8 along c, with a harmonic mean of 13.9.", "The mean plasma frequency is 3.12 eV for the majority spin and 2.16 eV for the minority spin, which add in squares. In these sums the two spins have 0.52 and 0.11 states per eV and atom, with root-mean-square velocities of 3.14 and 4.63 × 10⁵ m/s. With one relaxation time, the current's spin polarisation is 35%, in favour of the majority spin."]}, "run_times": {"this_property": ["r²SCAN single point with band energies, 14 runs (10 atoms, 768 k-points, spin-polarised): from 20 s (bands at 70 k-points) to 37 s (bands at 320 k-points) on 16 vCPUs (AMD EPYC), summing to 6.7 min.", "BoltzTraP2, band interpolation and Boltzmann transport, 5 runs (10 atoms, 16 bands): from 7 s (70 irreducible k-points) to 56 s (2,480 irreducible k-points) on 4 vCPUs (AMD EPYC), summing to 89 s.", "Together these used 1.9 vCPU-hours."]}}